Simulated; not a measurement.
{"material": "Sn(100) on SrO-ended SrTiO₃(001) (cubic perovskite structure)", "family": "metal films on oxides and halides", "design": {"metal": "Sn(100)", "substrate": "SrTiO3(001):SrO"}, "interface": "Sn(100) on SrO-ended SrTiO₃(001) (cubic perovskite structure)", "metal_structure": "β-tin", "model": "A clean film on a clean face, at 0 K. It is strained to a common cell with at least six of its atoms to a layer, and never to a smaller one or a multiple of that, even where the two lattices match, so it usually meets the face at many different sites. The work of adhesion is the work to part them, or twice the metal's surface energy if that is less. The contact angle follows from it by the Young–Dupré equation.", "method": "r²SCAN+rVV10 with PAW at 450 eV, in the DFT code. The learned potential PET-MAD searched for the face's reconstruction and the film's placing, and DFT relaxed the lowest that it found, with the ceramic's lower half held and the film's outer layers rigid. There is no dipole correction. Each material's crystal and surface energy, and an insulator's band edges, were calculated once beforehand, and aren't among this design's timed runs.", "check_against_measurements": {"summary": "The work of adhesion was compared with published wetting, mostly read at second hand (Harding 1970, Ogino 1973, Li 1992, Gladkikh 2015, and others). Nearly all is of liquid drops, whose works were divided by 0.78, the median ratio of the liquids' measured tensions to the calculated surface energies. On 46 pairs, changes were 0.73 J/m² off, against 0.84 for predicting none, but changes of substrate alone were no better than predicting none, and Fe, Co and Ni on silica came out about 1 J/m² too low. So the least change is supported only for a change of metal. A single contact angle, fitted to all pairs, does better, at 0.60. Pairs that reacted in the laboratory were left out, though some are allowed here, such as Ti on MgO. The angle was not scored, and the height and the barrier are unchecked. Three pairs that were found later, on Y₂O₃ and BaTiO₃, were missed by 0.4 to 0.6 J/m², and leave those figures nearly as they are. Only 16 of the listed crystals were compared, so the rest are unchecked, as are films of Sb, Bi and compounds.", "properties": {"work of adhesion": {"bar": "missed, with an error in a change of 0.73 J/m² where at most 0.45 was allowed, and 73% of signs right where 80% were needed", "least_change_taken_as_resolved": "0.8 J/m²"}}, "failed": {"a work of adhesion's change between two substrates": "an error in a change of 0.68 J/m², against a bar of 0.45 and 0.60 for predicting no change"}}, "warnings": ["A barrier below about 1 eV may be no barrier at all, since r²SCAN's Fermi level stops near its own conduction edge, which lies up to 0.8 eV below HSE06's.", "There is no Hubbard U, and no spin unless the metal is a magnet, so electrons that pass to the oxide's cations are poorly described."], "work_of_adhesion_J_per_m2": 0.6, "work_to_part_J_per_m2": 0.6, "work_to_part_before_sides_relax_J_per_m2": 0.94, "work_to_part_by_PET_MAD_J_per_m2": 0.32, "contact_angle_degrees": 89, "metal_surface_energy_J_per_m2": 0.59, "ceramic_surface_energy_mean_of_both_faces_J_per_m2": 1.43, "first_layer_above_highest_ceramic_atom_angstrom": 2.8, "first_layer_to_nearest_ceramic_atom": {"Sn–Sr": {"least_angstrom": 3.43, "mean_angstrom": 3.61}, "Sn–O": {"least_angstrom": 2.15, "mean_angstrom": 3.34}, "Sn–Ti": {"least_angstrom": 4.29, "mean_angstrom": 5.14}}, "area_angstrom2": 91.1, "film_principal_strains": [0.0233, -0.0379], "angle_as_laid_between_film_shortest_in_plane_bond_and_face_shortest_repeat_degrees": 0.0, "k_mesh": [3, 3, 1], "electron_barrier_with_HSE06_edges_eV": 0.68, "ceramic_HSE06_gap_on_its_mesh_eV": 3.36, "barrier_range_over_the_middle_atoms_eV": 0.58, "barrier_definition": "The bulk's HSE06 conduction edge, lined up on the electrostatic potential at the slab's middle atoms, less the slab's r²SCAN+rVV10 Fermi level. The range is the span of those atoms' line-ups. That span is between single sites of a thin, relaxed slab, and isn't the mean's error. In 101 test designs the innermost atoms alone moved the mean by at most about 0.25 eV.", "bulk_HSE06_and_r2SCAN_edges_seconds_on_16_CPUs": 19, "structure_relaxed_by_PET_MAD": {"cell_angstrom": [[3.897, 7.794, 0.0], [-7.794, 7.794, 0.0], [0.0, 0.0, 32.884]], "elements": ["Sr", "Sr", "Sr", "Sr", "Sr", "Sr", "O", "O", "O", "O", "O", "O", "Ti", "Ti", "Ti", "Ti", "Ti", "Ti", "O", "O", "O", "O", "O", "O", "O", "O", "O", "O", "O", "O", "Sr", "Sr", "Sr", "Sr", "Sr", "Sr", "O", "O", "O", "O", "O", "O", "Ti", "Ti", "Ti", "Ti", "Ti", "Ti", "O", "O", "O", "O", "O", "O", "O", "O", "O", "O", "O", "O", "Sr", "Sr", "Sr", "Sr", "Sr", "Sr", "O", "O", "O", "O", "O", "O", "Ti", "Ti", "Ti", "Ti", "Ti", "Ti", "O", "O", "O", "O", "O", "O", "O", "O", "O", "O", "O", "O", "Sn", "Sn", "Sn", "Sn", "Sn", "Sn", "Sn", "Sn", "Sn", "Sn", "Sn", "Sn", "Sn", "Sn", "Sn", "Sn", "Sn", "Sn", "Sn", "Sn", "Sn", "Sn", "Sn", "Sn", "Sn", "Sn", "Sn", "Sn", "Sn", "Sn", "Sn", "Sn", "Sn", "Sn", "Sn", "Sn", "Sn", "Sn", "Sn", "Sn"], "positions_angstrom": [[-3.889, 3.884, 15.134], [-3.974, 7.796, 15.099], [-3.928, 11.727, 15.132], [-7.79, 7.797, 15.17], [0.022, 3.882, 15.155], [0.058, 7.8, 15.118], [1.999, 9.712, 15.217], [-1.943, 5.802, 15.474], [-1.964, 9.782, 15.48], [-1.996, 13.673, 15.209], [-5.897, 9.727, 15.212], [1.998, 5.861, 15.215], [-1.935, 1.947, 13.379], [-1.951, 5.848, 13.286], [-1.96, 9.744, 13.284], [-5.867, 5.85, 13.377], [-5.865, 9.75, 13.364], [1.951, 5.85, 13.366], [-0.021, 9.739, 13.376], [-3.873, 5.843, 13.368], [-3.876, 9.74, 13.364], [-3.896, 13.628, 13.248], [-0.001, 1.955, 13.247], [-0.02, 5.853, 13.371], [-1.949, 3.923, 13.357], [-1.949, 7.794, 13.45], [-1.942, 11.663, 13.357], [-5.84, 7.792, 13.263], [-5.848, 11.693, 13.295], [1.945, 7.797, 13.268], [-3.9, 3.898, 11.307], [-3.955, 7.794, 11.297], [-3.927, 11.718, 11.303], [-0.002, 0.0, 11.311], [0.024, 3.872, 11.304], [0.053, 7.795, 11.301], [-1.988, 1.975, 11.328], [-1.95, 5.874, 11.396], [-1.944, 9.712, 11.396], [-5.807, 5.816, 11.324], [-5.813, 9.75, 11.322], [1.915, 5.84, 11.323], [-1.949, 1.949, 9.406], [-1.949, 5.846, 9.406], [-1.949, 9.743, 9.406], [-5.846, 5.846, 9.406], [-5.846, 9.743, 9.406], [1.948, 5.846, 9.406], [0.0, 9.743, 9.406], [-3.897, 5.846, 9.406], [-3.897, 9.743, 9.406], [-3.897, 13.64, 9.406], [0.0, 1.949, 9.406], [-0.0, 5.846, 9.406], [-1.949, 3.897, 9.406], [-1.949, 7.794, 9.406], [-1.949, 11.691, 9.406], [-5.846, 7.794, 9.406], [1.948, 3.897, 9.406], [1.948, 7.794, 9.406], [-3.884, 3.912, 7.338], [-3.884, 7.809, 7.338], [-3.884, 11.706, 7.338], [-7.781, 7.809, 7.338], [0.014, 3.912, 7.338], [0.014, 7.809, 7.338], [1.937, 9.734, 7.431], [-1.96, 5.836, 7.431], [-1.96, 9.734, 7.431], [-1.96, 13.63, 7.431], [-5.857, 9.734, 7.431], [1.937, 5.836, 7.431], [-1.901, 1.997, 5.595], [-1.901, 5.894, 5.595], [-1.901, 9.791, 5.595], [-5.798, 5.894, 5.595], [-5.798, 9.791, 5.595], [1.996, 5.894, 5.595], [-0.046, 9.705, 5.501], [-3.943, 5.808, 5.501], [-3.943, 9.705, 5.501], [-3.943, 13.602, 5.501], [-0.046, 1.911, 5.501], [-0.046, 5.808, 5.501], [-1.991, 3.857, 5.5], [-1.991, 7.754, 5.5], [-1.991, 11.651, 5.5], [-5.888, 7.754, 5.5], [1.906, 3.857, 5.5], [1.906, 7.754, 5.5], [-2.635, 21.51, 18.453], [-7.092, 16.801, 18.534], [-8.222, 19.963, 18.593], [-8.839, 23.086, 18.51], [-1.891, 18.297, 18.496], [-4.082, 15.644, 18.671], [-4.924, 18.811, 18.573], [-5.799, 21.621, 17.593], [-6.011, 25.21, 17.604], [-7.344, 28.187, 18.578], [-3.495, 13.091, 21.485], [-4.29, 16.239, 21.52], [-5.058, 19.373, 21.44], [-5.839, 22.42, 21.534], [-6.62, 25.526, 21.525], [-2.635, 21.209, 21.457], [-3.454, 24.299, 21.433], [-8.088, 19.61, 21.473], [-8.852, 22.767, 21.434], [-1.858, 18.1, 21.474], [-2.772, 21.813, 24.451], [-7.449, 17.136, 24.451], [-8.228, 20.254, 24.451], [-9.008, 23.372, 24.451], [-1.993, 18.695, 24.451], [-4.136, 15.578, 24.451], [-4.916, 18.695, 24.451], [-5.695, 21.813, 24.451], [-6.475, 24.93, 24.451], [-7.254, 28.048, 24.451], [-3.552, 13.239, 27.384], [-4.331, 16.357, 27.384], [-5.111, 19.475, 27.384], [-5.89, 22.592, 27.384], [-6.67, 25.71, 27.384], [-2.578, 21.034, 27.384], [-3.357, 24.151, 27.384], [-8.033, 19.475, 27.384], [-8.813, 22.592, 27.384], [-1.798, 17.916, 27.384]]}, "structure_relaxed_by_DFT": {"cell_angstrom": [[3.897, 7.794, 0.0], [-7.794, 7.794, 0.0], [0.0, 0.0, 32.884]], "elements": ["Sr", "Sr", "Sr", "Sr", "Sr", "Sr", "O", "O", "O", "O", "O", "O", "Ti", "Ti", "Ti", "Ti", "Ti", "Ti", "O", "O", "O", "O", "O", "O", "O", "O", "O", "O", "O", "O", "Sr", "Sr", "Sr", "Sr", "Sr", "Sr", "O", "O", "O", "O", "O", "O", "Ti", "Ti", "Ti", "Ti", "Ti", "Ti", "O", "O", "O", "O", "O", "O", "O", "O", "O", "O", "O", "O", "Sr", "Sr", "Sr", "Sr", "Sr", "Sr", "O", "O", "O", "O", "O", "O", "Ti", "Ti", "Ti", "Ti", "Ti", "Ti", "O", "O", "O", "O", "O", "O", "O", "O", "O", "O", "O", "O", "Sn", "Sn", "Sn", "Sn", "Sn", "Sn", "Sn", "Sn", "Sn", "Sn", "Sn", "Sn", "Sn", "Sn", "Sn", "Sn", "Sn", "Sn", "Sn", "Sn", "Sn", "Sn", "Sn", "Sn", "Sn", "Sn", "Sn", "Sn", "Sn", "Sn", "Sn", "Sn", "Sn", "Sn", "Sn", "Sn", "Sn", "Sn", "Sn", "Sn"], "positions_angstrom": [[-3.897, 3.888, 15.106], [-3.977, 7.79, 15.08], [-3.919, 11.722, 15.116], [-7.787, 7.79, 15.126], [0.011, 3.875, 15.134], [0.061, 7.804, 15.116], [1.993, 9.717, 15.203], [-1.971, 5.786, 15.438], [-1.987, 9.802, 15.462], [-2.003, 13.661, 15.194], [-5.904, 9.711, 15.192], [2.01, 5.873, 15.205], [-1.934, 1.942, 13.358], [-1.948, 5.845, 13.288], [-1.959, 9.742, 13.276], [-5.865, 5.848, 13.352], [-5.862, 9.748, 13.344], [1.954, 5.847, 13.351], [-0.028, 9.738, 13.358], [-3.883, 5.846, 13.335], [-3.886, 9.737, 13.333], [-3.902, 13.628, 13.22], [-0.008, 1.955, 13.223], [-0.024, 5.852, 13.36], [-1.956, 3.922, 13.324], [-1.953, 7.796, 13.442], [-1.949, 11.661, 13.324], [-5.849, 7.788, 13.235], [-5.854, 11.693, 13.279], [1.939, 7.798, 13.245], [-3.896, 3.898, 11.304], [-3.952, 7.792, 11.294], [-3.927, 11.715, 11.296], [-0.002, -0.001, 11.301], [0.022, 3.876, 11.298], [0.05, 7.793, 11.296], [-1.995, 1.977, 11.315], [-1.947, 5.883, 11.381], [-1.945, 9.704, 11.379], [-5.811, 5.812, 11.311], [-5.816, 9.75, 11.309], [1.907, 5.84, 11.314], [-1.949, 1.949, 9.406], [-1.949, 5.846, 9.406], [-1.949, 9.743, 9.406], [-5.846, 5.846, 9.406], [-5.846, 9.743, 9.406], [1.948, 5.846, 9.406], [0.0, 9.743, 9.406], [-3.897, 5.846, 9.406], [-3.897, 9.743, 9.406], [-3.897, 13.64, 9.406], [0.0, 1.949, 9.406], [0.0, 5.846, 9.406], [-1.949, 3.897, 9.406], [-1.949, 7.794, 9.406], [-1.949, 11.691, 9.406], [-5.846, 7.794, 9.406], [1.948, 3.897, 9.406], [1.948, 7.794, 9.406], [-3.884, 3.912, 7.338], [-3.884, 7.809, 7.338], [-3.884, 11.706, 7.338], [-7.781, 7.809, 7.338], [0.014, 3.912, 7.338], [0.014, 7.809, 7.338], [1.937, 9.734, 7.431], [-1.96, 5.836, 7.431], [-1.96, 9.734, 7.431], [-1.96, 13.63, 7.431], [-5.857, 9.734, 7.431], [1.937, 5.836, 7.431], [-1.901, 1.997, 5.595], [-1.901, 5.894, 5.595], [-1.901, 9.791, 5.595], [-5.798, 5.894, 5.595], [-5.798, 9.791, 5.595], [1.996, 5.894, 5.595], [-0.046, 9.705, 5.501], [-3.943, 5.808, 5.501], [-3.943, 9.705, 5.501], [-3.943, 13.602, 5.501], [-0.046, 1.911, 5.501], [-0.046, 5.808, 5.501], [-1.991, 3.857, 5.5], [-1.991, 7.754, 5.5], [-1.991, 11.651, 5.5], [-5.888, 7.754, 5.5], [1.906, 3.857, 5.5], [1.906, 7.754, 5.5], [-2.607, 21.508, 18.295], [-7.115, 16.835, 18.449], [-8.229, 19.949, 18.477], [-8.913, 22.994, 18.394], [-1.823, 18.3, 18.298], [-4.121, 15.772, 18.615], [-4.909, 18.823, 18.46], [-5.812, 21.656, 17.571], [-6.086, 25.185, 17.588], [-7.317, 28.358, 18.495], [-3.469, 13.028, 21.372], [-4.278, 16.204, 21.433], [-5.017, 19.314, 21.316], [-5.829, 22.372, 21.263], [-6.57, 25.451, 21.276], [-2.639, 21.269, 21.257], [-3.462, 24.344, 21.324], [-8.084, 19.667, 21.331], [-8.872, 22.83, 21.299], [-1.834, 18.141, 21.251], [-2.753, 21.807, 24.295], [-7.429, 17.131, 24.295], [-8.209, 20.248, 24.295], [-8.988, 23.366, 24.295], [-1.973, 18.69, 24.295], [-4.117, 15.572, 24.295], [-4.896, 18.69, 24.295], [-5.676, 21.807, 24.295], [-6.455, 24.925, 24.295], [-7.234, 28.043, 24.295], [-3.532, 13.234, 27.229], [-4.312, 16.351, 27.229], [-5.091, 19.469, 27.229], [-5.87, 22.587, 27.229], [-6.65, 25.704, 27.229], [-2.558, 21.028, 27.229], [-3.337, 24.146, 27.229], [-8.014, 19.469, 27.229], [-8.793, 22.587, 27.229], [-1.778, 17.91, 27.229]]}, "notes_on_the_results": {"warnings": ["The ceramic's highest atom, from which the height is taken, is one O that stands 0.22 Å higher than the top of the bare face. It needn't have risen alone."]}, "run_times": ["search of a film's placings with PET-MAD (130 atoms): 62 s on 16 vCPUs (AMD EPYC).", "r²SCAN+rVV10 relaxation of a slab, 5 runs (40 to 130 atoms): 41 to 1,801 s each on 16 vCPUs (AMD EPYC, Intel Xeon).", "r²SCAN+rVV10 levels of a slab (130 atoms): 116 s on 16 vCPUs (AMD EPYC)."]}